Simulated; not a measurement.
{"formula": "LaPd4CuZn2", "space_group": "R-3m", "property": "relaxed structure and formation energy", "method": {"name": "r²SCAN", "program": "dft", "known_error": "On alloys and other crystals with few anions or none in our tests, it missed measured formation enthalpies by 0.05 eV per atom and volumes by 1.5% on average. Its competing phases and elements may have used any of our builds. Put on one zero, their energies agreed within 0.13 meV per atom in nine of ten, but about one magnetic run in fifty ended in another state."}, "notes": ["A learned potential took the relaxation's first steps, and DFT finished it. No distortion of lower symmetry was looked for, except any that an order of spins or orbitals brings, so the crystal may be unstable against one.", "The hull is built from a list of measured and predicted phases of these elements, in the same method. Most of those were relaxed by a learned potential and then loosely by DFT, which in a few left the potential's cell as it was.", "In our tests the cohesive energies of 22 transition metals missed by 0.4 eV per atom on average, and a compound carries its elements' errors in proportion.", "The states at the Fermi level are averaged over about 0.1 eV.", "A label such as Pd1 counts that element's sites, in the structure's order.", "The formation energy is relative to double hcp La, fcc Pd (ferromagnetic in r²SCAN, unlike the real metal; the moments lower that metal by about 10 meV per Pd atom), fcc Cu and hcp Zn.", "Our list of phases has no other structure of this formula, so none was compared."], "structure": {"cell": {"a": 4.263, "c": 25.832}, "sites": [["La", "3a", 0, 0, 0], ["Pd", "6c", 0, 0, 0.1303], ["Pd", "6c", 0, 0, 0.4026], ["Cu", "3b", 0, 0, 0.5], ["Zn", "6c", 0, 0, 0.233]], "relaxed_in": "r²SCAN", "before_relaxation": {"source": "a calculated one from the Alexandria database", "space_group": "R-3m", "cell": {"a": 4.343, "c": 25.614}, "sites": [["La", "3a", 0, 0, 0], ["Pd", "6c", 0, 0, 0.129], ["Pd", "6c", 0, 0, 0.4009], ["Cu", "3b", 0, 0, 0.5], ["Zn", "6c", 0, 0, 0.2341]]}}, "values": {"formation_energy_eV_per_atom": -0.557, "energy_above_hull_meV_per_atom": 85, "cohesive_energy_eV_per_atom": 3.95, "band_gap_eV": 0.0, "states_at_fermi_level_per_eV_per_atom": 0.43, "unenhanced_sommerfeld_coefficient_mJ_per_K2_per_mol_of_atoms": 1.01, "density_g_per_cm3": 9.3, "volume_Å3_per_atom": 16.94, "magnetic_order": "none", "dimensions_of_bonding": 3, "is_polar": false, "nearest_neighbours_Å": {"Pd–Cu": 2.52, "Pd–Zn": 2.58, "La–Pd": 3.04}, "neighbours": {"La": "8 Pd (6 at 3.04 and 2 at 3.37 Å)", "Pd1": "4 Zn (3 at 2.58 and 1 at 2.65 Å), 3 Cu at 2.63 Å, 6 Pd (3 at 2.92 and 3 at 3.10 Å) and 1 La at 3.37 Å", "Pd2": "1 Cu at 2.52 Å, 3 Zn at 2.59 Å, 3 Pd at 2.92 Å and 3 La at 3.04 Å", "Cu": "8 Pd (2 at 2.52 and 6 at 2.63 Å) and 6 Zn at 3.00 Å", "Zn": "7 Pd (3 at 2.58, 3 at 2.59 and 1 at 2.65 Å) and 3 Cu at 3.00 Å"}, "shortest_distances_of_other_pairs_Å": {"La–Zn": 3.57}, "lowest_mixture_of_other_formulas": [{"formula": "PdZn", "space_group": "P4/mmm", "share_of_atoms": 0.417, "formation_energy_eV_per_atom": -0.596, "structure_is_from": "the Materials Project"}, {"formula": "LaPd2Cu3", "space_group": "Cmmm", "share_of_atoms": 0.25, "formation_energy_eV_per_atom": -0.465, "structure_is_by_analogy": true}, {"formula": "La6Pd13Zn4", "space_group": "Im-3m", "share_of_atoms": 0.192, "formation_energy_eV_per_atom": -0.825, "structure_is_from": "the Materials Project"}, {"formula": "La4Pd12Zn", "space_group": "Im-3m", "share_of_atoms": 0.142, "formation_energy_eV_per_atom": -0.84, "structure_is_by_analogy": true}], "energy_above_that_mixture_meV_per_atom": 85}, "notes_on_the_results": {"notes": ["No lower state came from starting with parallel spins."]}, "run_times": {"relaxation_and_ground_state": ["The learned potential PET-MAD, first guess at the structure, which DFT may not use (8 atoms): 11 s on 4 vCPUs (Intel Xeon).", "r²SCAN single point, 5 runs (8 atoms): from 17 s (81 k-points, spin-polarised) to 31 s (722 k-points) on 4 vCPUs (Intel Xeon), summing to 1.9 min.", "r²SCAN relaxation (8 atoms, 338 k-points, 6 steps): 12 s on 16 vCPUs (Intel Xeon).", "r²SCAN single point with band energies (8 atoms, 392 k-points, bands at 180 k-points): 14 s on 16 vCPUs (Intel Xeon).", "Together these used 15 vCPU-minutes."]}}